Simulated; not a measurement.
{"material": "amorphous Al₄₅W₃₂Hf₂₃ oxide", "family": "optical oxide films and glasses", "design": {"base": "Al", "second": "Hf", "second_percent": 23, "third": "W", "third_percent": 32, "fourth": null, "fourth_percent": 0}, "nominal_atomic_percent": {"Al": 14.54, "Hf": 7.43, "O": 67.69, "W": 10.34}, "method": "One cell of this glass, which learned potentials quenched from the melt and DFT then relaxed. One cell's values scatter about the glass's. Springs kept the hot anions from pairing. So fast a quench leaves more disorder than a real glass has, and the composition may really crystallise or unmix. VASP then calculated the cells in r²SCAN+rVV10 at one k-point, without spin. A cell counts as relaxed if no force is over 0.15 eV/Å. A learned potential proposes how the ions follow a strain or a field, and directions in which it slides are pinned. That can leave one cell's modulus a fifth too high. The moduli are Voigt's averages, an upper bound. Neighbours are counted within 1.32 times the cation's usual distance to its three nearest anions, and their means are over the cations. The mean bond length averages each kind of bond's median. The formation energy is from the elements' crystals and molecules, whose runs had their own cutoff and k-meshes, with no correction. The electrons' responses are plain r²SCAN's. The spectrum is of independent electrons on a finer mesh, with the empty bands raised by HSE06's shift. Tauc's line is fitted where α is 30,000 to 200,000 per cm, and no gap is given where it ends well below the cells' lowest transitions. The index is at 633 nm, from ε∞ in a finite field, with that spectrum's dispersion.", "check_against_measurements": {"summary": "Against measurements on dense films and bulk glasses of oxides and oxynitrides, this method's mean error, and its root-mean-square error in a change, were: density 1% low and 5% (45 cases); Young's modulus 18% low and 21% (29 cases); index 1% high and 3% (34 cases); dielectric constant κ 3% low and 37% (76 cases); Tauc gap 13% low and 23% (31 cases, and 1 with no value). Over amorphous materials of all sorts, they were 1% high and 2% for 50 bond lengths, and 1% high and 13% for 53 coordination numbers. No formation energy or thermal conductivity was compared.", "properties": {"density": {"bar": "met", "least_change_taken_as_resolved": "12%"}, "Young's modulus": {"bar": "missed, with an error in a change of 21% (23% among films), against a bar of 11% and 64% for predicting no change", "least_change_taken_as_resolved": "26%"}, "refractive index": {"bar": "missed, with an error in a change of 4.1% among films, against a bar of 3.5% and 19% for predicting no change", "least_change_taken_as_resolved": "7%"}, "dielectric constant κ": {"bar": "missed, with an error in a change of 37% (45% among films), against a bar of 15% and 90% for predicting no change", "least_change_taken_as_resolved": "57%"}, "Tauc gap": {"bar": "missed, with an error in a change of 23%, against a bar of 9% and 39% for predicting no change", "least_change_taken_as_resolved": "26%"}, "mean bond length": {"bar": "missed, with an error in a change of 2.7% among films, against a bar of 2% and 22% for predicting no change", "least_change_taken_as_resolved": "4%"}, "mean coordination number": {"bar": "missed, with an error in a change of 13% (15% among films), against a bar of 10% and 69% for predicting no change", "least_change_taken_as_resolved": "17%"}}}, "atoms_in_the_cell": {"Al": 14, "Hf": 7, "O": 65, "W": 10}, "density_g_per_cm3": 5.953, "youngs_modulus_gpa": 90.961, "mean_coordination": 5.065, "mean_bond_length_angstrom": 1.894, "formation_energy_ev_per_atom": -2.899, "static_dielectric_constant": 11.536, "refractive_index": 1.907, "tauc_gap_ev": 3.951, "bulk_modulus_gpa": 67.631, "shear_modulus_gpa": 35.647, "electronic_dielectric_constant": 3.497, "hse06_gap_between_levels_at_gamma_ev": 3.915, "failures": [], "structure_from_the_learned_potential": {"cubic_cell_side_angstrom": 10.853, "positions_angstrom": {"Al": [[7.043, 5.882, 10.594], [9.022, 3.79, 6.633], [7.986, 6.345, 5.235], [7.544, 2.977, 4.483], [10.785, 4.831, 3.062], [10.205, 7.294, 3.243], [2.984, 8.193, 6.947], [5.335, 0.227, 0.426], [5.071, 3.787, 2.635], [0.726, 9.391, 10.345], [7.309, 0.049, 2.838], [9.777, 1.568, 4.369], [8.031, 4.21, 1.813], [10.798, 0.863, 8.685]], "Hf": [[5.831, 9.058, 5.543], [7.756, 2.812, 9.716], [6.753, 7.51, 2.786], [10.165, 6.109, 10.647], [4.014, 0.46, 3.17], [3.223, 8.476, 1.689], [4.608, 3.348, 10.189]], "O": [[2.637, 9.646, 3.341], [10.677, 4.487, 6.572], [0.33, 2.11, 0.244], [3.876, 10.406, 1.267], [8.507, 6.843, 3.636], [7.148, 1.364, 8.239], [2.079, 9.618, 6.151], [6.925, 5.786, 1.559], [7.017, 9.402, 3.724], [2.848, 2.215, 10.685], [10.569, 6.141, 1.818], [4.289, 7.749, 0.147], [5.814, 1.765, 10.541], [1.042, 10.476, 9.085], [8.322, 7.142, 10.588], [10.607, 6.249, 8.524], [10.33, 1.281, 2.621], [1.507, 7.112, 6.632], [1.69, 8.56, 0.605], [10.336, 10.346, 0.413], [9.743, 0.171, 7.403], [8.124, 9.676, 9.5], [5.812, 0.649, 2.15], [4.488, 4.143, 1.076], [4.787, 8.787, 7.326], [9.29, 1.249, 9.65], [4.791, 5.0, 6.604], [4.797, 10.557, 4.763], [6.486, 7.229, 5.073], [3.061, 7.891, 8.717], [9.302, 3.925, 3.012], [4.877, 2.644, 8.128], [1.413, 3.83, 2.757], [6.055, 6.98, 9.323], [0.714, 4.61, 10.576], [2.428, 6.801, 2.803], [4.756, 7.674, 2.998], [6.359, 4.358, 9.899], [0.442, 2.67, 4.798], [0.806, 2.395, 8.452], [8.883, 2.382, 5.664], [4.931, 5.21, 3.683], [6.003, 2.664, 5.426], [2.93, 4.21, 9.127], [8.064, 1.286, 3.783], [8.218, 10.753, 1.263], [9.201, 7.05, 6.353], [3.747, 7.555, 5.406], [3.049, 2.766, 5.904], [7.904, 4.634, 5.51], [8.648, 4.734, 0.058], [2.583, 4.897, 4.701], [8.378, 2.478, 0.885], [10.299, 8.174, 10.292], [9.502, 8.472, 2.005], [10.708, 0.171, 4.989], [2.123, 1.021, 3.992], [8.619, 3.74, 8.284], [6.994, 8.639, 1.112], [5.338, 9.908, 9.877], [0.352, 8.612, 4.063], [10.844, 6.019, 4.404], [7.288, 9.842, 6.737], [6.77, 3.484, 2.913], [3.886, 2.57, 3.287]], "W": [[1.287, 10.022, 4.612], [9.788, 1.238, 0.933], [8.744, 8.936, 0.466], [3.564, 6.31, 4.088], [2.079, 2.962, 4.212], [4.707, 3.29, 6.503], [1.615, 3.228, 9.845], [4.784, 8.247, 9.334], [10.792, 6.26, 6.751], [8.102, 10.747, 8.06]]}}, "structure_relaxed_by_dft": {"cubic_cell_side_angstrom": 10.791, "positions_angstrom": {"Al": [[7.101, 5.846, 10.552], [8.92, 3.76, 6.595], [7.96, 6.359, 5.23], [7.571, 3.046, 4.326], [10.678, 4.767, 3.108], [10.186, 7.255, 3.265], [2.947, 8.167, 6.979], [5.238, 0.172, 0.403], [4.986, 3.777, 2.553], [0.785, 9.355, 10.316], [7.231, 0.053, 2.803], [9.711, 1.549, 4.331], [7.97, 4.175, 1.714], [10.723, 0.814, 8.61]], "Hf": [[5.674, 8.936, 5.443], [7.545, 2.596, 9.524], [6.712, 7.463, 2.773], [10.219, 6.149, 10.629], [3.938, 0.451, 3.135], [3.201, 8.356, 1.708], [4.556, 3.372, 10.109]], "O": [[2.555, 9.603, 3.299], [10.575, 4.43, 6.61], [0.307, 2.18, 0.186], [3.796, 10.285, 1.241], [8.482, 6.88, 3.641], [7.05, 1.151, 8.06], [2.043, 9.604, 6.216], [6.893, 5.778, 1.566], [6.945, 9.366, 3.724], [2.822, 2.199, 10.576], [10.574, 6.094, 1.887], [4.305, 7.631, 0.194], [5.661, 1.688, 10.394], [1.113, 10.456, 9.07], [8.324, 7.157, 10.574], [10.581, 6.231, 8.497], [10.282, 1.365, 2.574], [1.552, 7.027, 6.594], [1.649, 8.371, 0.615], [10.339, 10.335, 0.431], [9.728, 0.024, 7.344], [8.046, 9.564, 9.449], [5.734, 0.636, 2.097], [4.32, 4.177, 1.036], [4.759, 8.731, 7.352], [9.198, 1.205, 9.551], [4.685, 5.155, 6.294], [4.729, 10.539, 4.735], [6.416, 7.129, 5.012], [3.039, 7.779, 8.731], [9.155, 3.89, 3.045], [5.296, 3.015, 8.082], [1.363, 3.766, 2.791], [6.064, 6.837, 9.269], [0.838, 4.654, 10.48], [2.424, 6.742, 2.917], [4.725, 7.728, 3.086], [6.415, 4.248, 10.102], [0.439, 2.64, 4.856], [0.726, 2.378, 8.351], [8.814, 2.371, 5.606], [4.874, 5.22, 3.569], [5.983, 2.781, 5.28], [2.958, 4.108, 8.914], [8.012, 1.307, 3.696], [8.186, 10.731, 1.242], [9.152, 7.049, 6.367], [3.747, 7.655, 5.405], [3.145, 2.733, 5.955], [7.868, 4.644, 5.449], [8.741, 4.829, 0.126], [2.533, 4.842, 4.756], [8.286, 2.499, 0.777], [10.251, 8.203, 10.172], [9.536, 8.456, 2.007], [10.58, 0.121, 4.915], [2.112, 1.003, 4.088], [8.389, 3.687, 8.206], [6.969, 8.636, 1.138], [5.313, 9.784, 9.837], [0.387, 8.493, 4.144], [10.744, 5.934, 4.465], [7.26, 9.554, 6.633], [6.68, 3.452, 2.78], [3.814, 2.572, 3.263]], "W": [[1.277, 9.96, 4.64], [9.717, 1.287, 0.889], [8.735, 8.917, 0.486], [3.563, 6.262, 4.198], [2.072, 2.954, 4.264], [4.782, 3.426, 6.428], [1.594, 3.21, 9.716], [4.789, 8.12, 9.297], [10.739, 6.212, 6.709], [8.056, 10.497, 7.924]]}}, "run_times": ["melt and quench on the learned potential PET-MAD-S 1.6 (with VASP's single points, to correct its pressure), 6 runs (96 to 99 atoms): 4,297 to 5,980 s each on 4 vCPUs (Intel Xeon).", "r²SCAN+rVV10 relaxation in VASP, 6 runs (96 to 99 atoms): 371 to 2,269 s each on 16 vCPUs (AMD EPYC, Intel Xeon).", "r²SCAN response to a field in VASP, 4 runs (96 to 99 atoms): 1,316 to 1,546 s each on 16 vCPUs (AMD EPYC, Intel Xeon).", "r²SCAN+rVV10 force constants in VASP, 4 runs (96 to 99 atoms): 432 to 569 s each on 16 vCPUs (AMD EPYC, Intel Xeon).", "r²SCAN+rVV10 elastic constants in VASP, 6 runs (96 to 99 atoms): 674 to 1,273 s each on 16 vCPUs (AMD EPYC, Intel Xeon).", "HSE06 levels in VASP, 4 runs (96 to 99 atoms): 84 to 241 s each on 16 vCPUs (AMD EPYC, Intel Xeon).", "r²SCAN optical spectrum in VASP, 4 runs (96 to 99 atoms): 439 to 709 s each on 16 vCPUs (AMD EPYC, Intel Xeon)."]}